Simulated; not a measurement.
{"property": "adsorption energy", "adsorbate": "SiMe3(OH)", "adsorbate_name": "hydroxytrimethylsilane", "adsorbate_formula": "C3H10OSi", "surface": "bare Ir(111)", "series": ["Adsorption of trimethylsilyl compounds, Me3SiX, on bare Ir(111), changing the group X", "Adsorption of SiMe3(OH) on the close-packed faces of bare metals, changing the metal"], "definition": "The energy of the slab with one adsorbate, less those of the relaxed clean slab and the free adsorbate, so that a negative one means binding. It has no zero-point, thermal or spin–orbit term.", "method": "Plane-wave PAW DFT, with a dipole correction and Gaussian smearing of 0.2 eV, extrapolated to none. r²SCAN+rVV10 relaxed the slabs at a cutoff of 570 eV with a shifted 2×2 mesh, and their energies are single points with a shifted 3×3 mesh. rev-vdW-DF2 and vdW-DF2 each relaxed the lowest structure and its references again, with no search of its own (so a looser form may be lower in it) and with the slab scaled to its own lattice, at 510 eV (570 for vdW-DF2). The free adsorbate is in a box, at Γ with 0.01 eV of smearing, relaxed from a conformer that the learned potential OrbMol chose. The DFT code's cutoffs are the middle of a smooth edge, and its single points have its search for lower electronic states. The slab's runs have no spin.", "slab": "The slab was cut from the bulk crystal, with 4 atomic layers. The lowest 2 are held at the bulk's places. Its cell has 64 Ir, and one adsorbate on one side, which is 0.98 per nm².", "search": "The learned potential PET-MAD with D3 and another learned potential proposed poses from 240 starts and 48 further moves. DFT took a few steps in 10 trials, and went on to relax 4. The search was for the whole molecule, and didn't look for its reactions, whose products may lie much lower. Starts were put in contact, so a barrier may lie between the gas and a structure here.", "known_errors": "Against 16 measured energies of NH₃ and small organic molecules on Cu, Ag, Au and Pt, r²SCAN+rVV10 failed our check. It missed them by 0.22 eV on average (31% of their mean), always binding too strongly, and changes between like cases by 0.22 eV (42%). The other methods' errors in the energies were 11% in rev-vdW-DF2, 34% in vdW-DF2 and 55% in RPBE (4 cases). None of those adsorbates had Si. Against the RPA on its own structures, on Cu, Ru, Mo and TiN, r²SCAN+rVV10 bound molecules more strongly by 0.42 eV on average (44%, in 38 cases), and atoms and radicals by 0.45 eV (12%, in 17). rev-vdW-DF2 did so by 21% and 13%. In 70 random cases, two searches that were at least as thorough as this one differed by over 0.05 eV in five (by up to 1.2 eV, or about 50%), and in a sixth only one of them found a minimum with the molecule whole. So a lower structure is missed in a few per cent or more. In 25 cases, 1.3 to 2 times the area moved the energy by 0.02 eV on average (1%), and 0.19 at most. On ten metallic faces two more held layers moved CO's and O's energies by 0.06 eV on average (2%), and by 0.13 at most. ", "adsorption_energy_eV": {"r²SCAN+rVV10": -1.01, "rev-vdW-DF2": -0.79, "vdW-DF2": -0.59}, "agreement": "The 3 functionals agree on the sign. They span 0.42 eV, or 42% of r²SCAN+rVV10's value.", "log10_of_the_desorption_rate_per_s": {"about": "Only an estimate, which takes the binding energy for the barrier. Its prefactor of 1e16 per second is assumed, and could be off by two or three powers of ten. Each 0.1 eV of error in the energy is about another, and r²SCAN+rVV10 mostly binds too strongly, so the true rate is probably higher, and may lie outside the range. A reaction may come first.", "150 °C": {"r²SCAN+rVV10": 4, "range_over_the_functionals": [4, 9]}, "300 °C": {"r²SCAN+rVV10": 7, "range_over_the_functionals": [7, 11]}}, "in_r²SCAN+rVV10": {"geometry": {"about": "A bond here is a distance within 0.4 Å of the sum of two covalent radii, or 0.3 Å with H.", "binding": "Its O is bonded to 1 Ir of the surface.", "bonds_to_the_surface": {"adsorbate O (which had bonds to 1 H and 1 Si) to surface Ir": {"ang": [2.21], "bond_index_ICOBI": [0.23]}}, "height_of_its_lowest_O_over_the_outermost_Ir_ang": 2.26, "its_most_changed_bonds_free_and_adsorbed_ang": {"Si–O": [[1.657, 1.707]], "Si–C": [[1.867, 1.851], [1.867, 1.854], [1.858, 1.861]]}, "angles_free_and_adsorbed_deg": {"at its bonded O": [[117.7], [116.6]]}, "largest_move_in_the_slab_but_for_H_ang": {"Ir": 0.06}, "shortest_distance_to_its_periodic_images_ang": 5.98}, "parts_of_the_energy_eV": {"straining_the_slab": 0.04, "straining_the_adsorbate": 0.09, "between_its_periodic_images_without_the_slab": 0.0, "joining_the_two_in_those_shapes": -1.14}, "rVV10's_term_within_the_whole_eV": -0.5, "bader_charges_e": {"net_on_the_adsorbate's_atoms": 0.07, "at_its_closest_bonds_before_and_after": {"adsorbate O (which had bonds to 1 H and 1 Si)": [-1.43, -1.38], "surface Ir": [-0.07, 0.13]}}, "dipole_of_the_free_adsorbate_debye": 1.27, "work_function_clean_and_covered_eV": [5.63, 4.41], "d_band_centre_of_the_clean_site_from_the_fermi_level_eV": {"Ir": -2.32}, "structure": {"about": "In Å, from the slab's nearest atom, with z along the outward normal.", "cell_ang": [[10.844, 0.0, 0.0], [-5.422, 9.391, 0.0], [0.0, 0.0, 28.0]], "adsorbate": ["Si 0.79 -0.40 3.54", "C -0.18 0.18 5.01", "H 0.32 -0.09 5.94", "H -1.18 -0.26 5.03", "H -0.30 1.27 5.00", "C 2.46 0.40 3.47", "H 3.06 0.02 2.63", "H 3.02 0.20 4.38", "H 2.38 1.49 3.35", "C 0.90 -2.25 3.46", "H 1.36 -2.64 4.37", "H -0.08 -2.71 3.34", "H 1.53 -2.58 2.62", "O -0.15 0.09 2.21", "H -0.74 0.85 2.35"], "nearest_atoms_of_the_slab": ["Ir 0.00 0.00 0.00", "Ir 1.36 -2.36 -0.06", "Ir 2.72 0.01 -0.06", "Ir -1.37 2.38 -0.06", "Ir -2.74 0.00 -0.06", "Ir 1.35 2.37 -0.06", "Ir -1.38 -2.35 -0.06", "Ir 5.42 0.01 -0.06", "Ir 2.70 -4.69 -0.06", "Ir 4.06 -2.34 -0.05", "Ir 4.06 2.36 -0.06", "Ir -0.01 -4.69 -0.06"]}}, "as_the_other_functionals_relaxed_it": {"rev-vdW-DF2": {"lattice_longer_by_percent": 0.6, "bond_from_its_O_to_Ir_ang": 2.24}, "vdW-DF2": {"lattice_longer_by_percent": 4.0, "bond_from_its_O_to_Ir_ang": 2.41}}, "orbital_levels_from_the_vacuum_eV": {"about": "An empty level within 1.2 eV of the vacuum is left out.", "r²SCAN+rVV10": {"free_adsorbate": {"highest_filled": -6.87}}}, "runs_below": "They are those on the slab with its adsorbate, and any that ran out of memory. The references' had like inputs, and are left out with their warnings. The first steps were stopped after six on purpose, which the DFT code can call a failure.", "run_times": ["relaxations with a learned potential, and not DFT (79 atoms): 20 s on one shared H100.", "search for poses with the learned potential PET-MAD-S 1.6.0 and D3 (79 atoms): 793 s on 16 vCPUs (Intel Xeon).", "r²SCAN+rVV10 first steps from several poses in the DFT code, 3 runs (79 atoms): 576 to 903 s each on 8 vCPUs (AMD EPYC).", "r²SCAN+rVV10 relaxation, 4 runs (79 atoms): 460 to 1,624 s each on 8 vCPUs (AMD EPYC, Intel Xeon).", "r²SCAN+rVV10 single point (79 atoms): 671 s on 8 vCPUs (AMD EPYC).", "rev-vdW-DF2 relaxation (79 atoms): 237 s on 8 vCPUs (Intel Xeon).", "rev-vdW-DF2 single point (79 atoms): 114 s on 8 vCPUs (AMD EPYC).", "vdW-DF2 relaxation (79 atoms): 208 s on 8 vCPUs (AMD EPYC).", "vdW-DF2 single point (79 atoms): 188 s on 8 vCPUs (Intel Xeon)."]}